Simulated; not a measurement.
{"formula": "Zr2Rh3Ga9", "space_group": "Cmcm", "property": "electric field gradients and quadrupole couplings", "method": {"name": "r²SCAN", "program": "dft", "known_error": "In our tests on 74 crystals, 83 quadrupole couplings of various elements lay typically 10% from the measured ones, and within 25% four times in five, though small ones can be far off."}, "notes": ["The gradients are for atoms at rest. Vzz is the tensor's principal value of largest size. A coupling is the size of eQVzz/h, for the isotope's tabulated quadrupole moment Q (Stone, IAEA, INDC(NDS)-0833, 2021). A site's number counts its element's sites in the structure's order."], "caution": "Some of these results are doubtful; see the notes after them.", "values": {"sites": {"Zr": {"Vzz_1e21_V_per_m2": -0.55, "asymmetry": 0.71, "isotope": "91Zr", "quadrupole_coupling_size_MHz": 2.36, "highest_NQR_line_MHz": 0.655}, "Rh1": {"Vzz_1e21_V_per_m2": -2.61, "asymmetry": 0.16}, "Rh2": {"Vzz_1e21_V_per_m2": 1.76, "asymmetry": 0.77}, "Ga1": {"Vzz_1e21_V_per_m2": -5.61, "asymmetry": 0.65, "Vzz_axis": "along c", "isotope": "69Ga", "quadrupole_coupling_size_MHz": 23.2, "highest_NQR_line_MHz": 12.4}, "Ga2": {"Vzz_1e21_V_per_m2": 8.79, "asymmetry": 0.0, "Vzz_axis": "at 66° to its shortest bond (to Rh)", "isotope": "69Ga", "quadrupole_coupling_size_MHz": 36.3, "highest_NQR_line_MHz": 18.2}, "Ga3": {"Vzz_1e21_V_per_m2": -5.6, "asymmetry": 0.42, "Vzz_axis": "along c", "isotope": "69Ga", "quadrupole_coupling_size_MHz": 23.2, "highest_NQR_line_MHz": 11.9}, "Ga4": {"Vzz_1e21_V_per_m2": 5.2, "asymmetry": 0.08, "Vzz_axis": "at 64° to its shortest bond (to Rh)", "isotope": "69Ga", "quadrupole_coupling_size_MHz": 21.5, "highest_NQR_line_MHz": 10.8}}}, "structure": {"cell": {"a": 12.806, "b": 7.397, "c": 9.264}, "sites": [["Zr", "8g", 0.1631, 0.1676, 0.25], ["Rh", "4a", 0, 0, 0], ["Rh", "8e", 0.328, 0, 0], ["Ga", "4c", 0, 0.8752, 0.25], ["Ga", "8f", 0, 0.3325, 0.0735], ["Ga", "8g", 0.1079, 0.5573, 0.25], ["Ga", "16h", 0.168, 0.1658, 0.5793]], "relaxed_in": "r²SCAN", "starting_structure": "a guess, made by putting other elements into another crystal's structure, and relaxing or resizing it with learned potentials"}, "ground_state": {"method": "r²SCAN", "program": "dft", "energy_above_hull_meV_per_atom": 0, "magnetic_order": "none"}, "notes_on_the_results": {"notes": ["By Löwdin's projections, Ga1's p orbital along the axis of Vzz holds 0.77 electrons, and the two across it 0.71 each on average; Ga2's p orbital along the axis of Vzz holds 0.58 electrons, and the two across it 0.78 each on average; Ga3's p orbital along the axis of Vzz holds 0.75 electrons, and the two across it 0.70 each on average. These counts move charge from anions to cations, so they compare only between sites with like neighbours, and to about 0.03 electron. In our tests an imbalance of under 0.2 electron followed the gradient poorly.", "At Zr, Rh1 and Rh2, a coarser mesh of k-points may change the gradient by up to a quarter, or by 0.04 × 10²¹ V/m² where it is small.", "The remaining notes are on the crystal's structure and ground state.", "The ground state's bands, in r²SCAN, touch or overlap only slightly, and that functional can close a real gap."]}, "run_times": {"this_property": ["r²SCAN single point with electric field gradients, 2 runs (28 atoms): 21 s (240 k-points) and 29 s (144 k-points) on 16 vCPUs.", "r²SCAN single point (28 atoms, 240 k-points): 72 s on 16 vCPUs (Intel Xeon).", "Together these used 33 vCPU-minutes."]}}